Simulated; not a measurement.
{"material": "amorphous Zn₅₁Al₃₅Ga₇Mg₇ oxide", "nominal_atomic_percent": {"Al": 15.84, "Ga": 3.17, "Mg": 3.17, "O": 54.75, "Zn": 23.08}, "how_its_cells_were_made": "The learned potential PET-MAD-S 1.6 cooled 6 melts of about 96 atoms (starting temperature 3100 to 3500 K) at 71 to 210 K/ps, with its pressure corrected to DFT's, to 45% of their starting temperature, and then to 300 K in a few ps. VASP, in r²SCAN+rVV10 without spin, then relaxed each glass's atoms and volume at 0 K. Springs kept the hot anions from pairing. So fast a quench leaves more disorder than a real glass has, and the composition may really crystallise or unmix.", "cells": 6, "density": {"method": "The volume that VASP's r²SCAN+rVV10 gave after the learned potential's quench.", "known_error": "It was 4% from the measured density (root mean square) in 45 oxide glasses and dense films.", "g_per_cm3": 4.32}, "thermal_conductivity": {"method": "Calculated by the harmonic theory of Allen and Feldman, in r²SCAN+rVV10 without spin, by our plane-wave PAW DFT code. That relaxed each cell's atoms again at its volume, to 0.003 eV/Å, and found its force constants by perturbation theory, at 500 eV and Γ. They were interpolated to 4×4×4 wavevectors, with the long-ranged forces of the Born charges. A mode's diffusivity sums its couplings to the others by the heat flux, and we gave that sum's delta function a Gaussian's standard deviation of 1.2 to 1.3 meV, which is four spacings of the lower half of the modes. The modes have Bose–Einstein statistics, and the structure is frozen at every temperature. Anharmonicity, the long free paths of sound waves, any electrons' heat and a film's interfaces are left out.", "known_error": "It usually reads low, and it failed its check on films. For about 55 bulk oxide glasses at room temperature, it gave a median 0.8 of the measured value, and 0.65 to 1.1 for eight in ten. About a quarter of those were measured as diffusivities, which we multiplied by our own heat capacities. For 19 oxide and nitride films the median was 0.8 too, but that range was 0.5 to 1.6, and it predicted the changes between one laboratory's films no better than assuming none. In–Zn and In–Ga–Zn oxides read 0.45 to 0.75, and no oxide of Hf or Zr could be checked. Other temperatures are nearly unchecked, and the cold values can be much lower still, as Si₃N₄'s was at 100 K.", "numerical_tests": "In tests on three to fourteen oxide cells each, other k-points, a higher cutoff or HSE06 moved the value at 300 K by under 2%. Twice the atoms moved Al₂O₃'s by 2%, and SiO₂'s by −1 ± 8%. VASP's force constants, with our own sum, agreed within 3% in two cells.", "cautions": ["Some of these results are doubtful; see the notes after them."], "at_300_k_w_per_m_k": 0.855, "its_standard_error_over_the_cells": 0.02, "by_cell_at_300_k_w_per_m_k": {"1": 0.836, "2": 0.888, "3": 0.85, "4": 0.82, "5": 0.805, "6": 0.932}, "thermal_diffusivity_at_300_k_mm2_per_s": 0.336, "by_temperature_w_per_m_k": {"100 K": 0.442, "150 K": 0.604, "200 K": 0.718, "250 K": 0.798, "300 K": 0.855, "400 K": 0.927, "500 K": 0.967, "600 K": 0.992}, "notes_on_the_results": {"cautions": ["In cell 6, the Bragg reflections are near or over our limit for a glass, so there may be some crystalline order."]}}, "minimum_thermal_conductivity": {"method": "Cahill and Pohl's formula, for comparison, with the speeds of sound from Voigt's averages of VASP's r²SCAN+rVV10 elastic constants. For those a learned potential proposed how the ions follow a strain.", "known_error": "For about 75 oxides and nitrides, the value at 300 K was a median 1.0 times the measured one, and 0.7 to 1.6 for eight in ten. Such cells' Young's moduli average about a fifth under the measured ones, so the speeds are probably a tenth low.", "longitudinal_and_transverse_speeds_km_per_s": [5.97, 3.05], "at_300_k_w_per_m_k": 1.1, "at_high_temperature_w_per_m_k": 1.3}, "thermodynamics": {"method": "Our harmonic sums over the same r²SCAN+rVV10 modes of our DFT code, at constant volume.", "known_error": "They weren't checked against measurements. They leave out anharmonicity, expansion, the glass transition and the configurational entropy.", "heat_capacity_j_per_g_k": {"100 K": 0.243, "150 K": 0.362, "200 K": 0.458, "250 K": 0.532, "300 K": 0.588, "400 K": 0.662, "500 K": 0.705, "600 K": 0.731}, "vibrational_entropy_at_300_k_j_per_k_and_mole_of_atoms": 19.1, "zero_point_energy_mev_per_atom": 72.7}, "vibrations": {"method": "Our sums over the same harmonic r²SCAN+rVV10 modes and Allen–Feldman diffusivities of our DFT code, with the cells pooled. A participation ratio is 1 where all atoms share a mode's energy equally.", "known_error": "They weren't checked against measurements. In four cells of various glasses, VASP's wavenumbers agreed within about 5 cm⁻¹ (root mean square). So small a cell describes the lowest band poorly, and overstates a localised mode's participation ratio.", "columns": ["per cent of the modes", "their mean diffusivity in mm²/s", "per cent of the conductivity at 300 K", "their mean participation ratio at Γ", "per cent of the infrared intensity at Γ, by the Born charges of every cell"], "by_wavenumber_per_cm": {"0 to 100": [8.8, 0.54, 19.0, 0.21, 1.1], "100 to 200": [19.2, 0.411, 30.7, 0.33, 4.0], "200 to 300": [14.2, 0.346, 17.8, 0.41, 6.8], "300 to 400": [13.4, 0.298, 12.9, 0.38, 12.4], "400 to 500": [12.1, 0.26, 8.8, 0.32, 18.3], "500 to 600": [10.3, 0.202, 4.9, 0.25, 15.8], "600 to 700": [8.7, 0.178, 3.0, 0.19, 14.8], "700 to 800": [7.4, 0.16, 1.8, 0.15, 14.0], "800 to 900": [4.8, 0.179, 1.0, 0.11, 10.1], "900 to 1000": [1.0, 0.058, 0.1, 0.03, 2.1], "1000 to 1100": [0.2, 0.029, 0.0, 0.02, 0.6]}}, "dielectric_response": {"method": "Perturbation theory in r²SCAN+rVV10 by our DFT code, on a shifted 2×2×2 mesh, with the ions' part from the harmonic modes at Γ. One soft mode can dominate that part in a cell, so these are medians over every cell.", "known_error": "These weren't themselves checked against measurements. In 356 oxide cells both constants were a median 2% above those of a method in VASP, whose static constant erred by about 25% against measured oxides. That one was 1.6 to 1.8 times too high for five of nine films with much La or Zr, and only 0.4 to 0.6 of the four highest measured constants, those of Nb₂O₅, SrTa₂O₆, LaLuO₃ and a bismuth borate.", "electronic_dielectric_constant": 3.35, "static_dielectric_constant": 10.8, "mean_born_charges_e": {"Al": 2.68, "Ga": 2.83, "Mg": 2.04, "O": -1.92, "Zn": 2.04}}, "notes_on_the_results": {"remarks": ["1 of the 6 melts showed Bragg peaks at first, and ended amorphous only when cooled again, faster."]}, "run_times": ["r²SCAN+rVV10 relaxation, perturbation theory with a field and Allen–Feldman sums in our DFT code, 6 runs (95 to 102 atoms): 350 to 524 s each on 16 vCPUs (AMD EPYC)."]}